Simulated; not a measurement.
{"formula": "Ca2GeSiN4", "space_group": "I-4", "property": "point defect", "of": {"defect": "Si vacancy"}, "method": {"name": "r²SCAN supercell at one k-point, searched from several starting structures in PBEsol, corrected for its size, and set against HSE06's band edges", "program": "VASP 6.6.1, with our DFT code for the band edges and the permittivity, and pydefect 0.10.1 for the correction", "known_error": "This sort of defect wasn't checked systematically, but donors' levels deeper than 0.1 eV were 0.4 eV from measured ones on average, and anion vacancies' 0.6 eV, and localised holes were up to 0.8 eV too deep; formation energies were 0.5 eV off for Schottky and Frenkel pairs, nearly all in halides, and a like calculation of neutral oxygen vacancies was 0.8 eV off."}, "notes": ["Charges from +4 to −4 were calculated, in a supercell of 64 atoms whose images lie 10.3 Å apart. There, at one mean-value k-point, away from Γ, VASP relaxed 57 defect structures with PBEsol, and then, with r²SCAN, the best at each charge that the defect held. A relaxation stops, often at its first step in the second functional, once it is predicted to gain under 4 meV more in the first or 8 meV in the second, and that gain is counted. One that runs out of steps may have up to 50 meV left. The size correction (after Kumagai and Oba) uses a static permittivity of 11 to 21 by axis.", "The remaining notes are on the crystal's structure and ground state.", "The gap in r²SCAN is typically 20 to 30% too narrow, by our tests."], "caution": "Some of these results are doubtful; see the notes after them.", "values": {"host_band_gap_eV": 5.01, "stable_charges": null, "transition_levels": [{"charges": "+4/+3", "above_valence_band_eV": 0.74, "below_conduction_band_eV": 4.27}, {"charges": "+3/+2", "above_valence_band_eV": 0.96, "below_conduction_band_eV": 4.05}, {"charges": "+2/+1", "above_valence_band_eV": 1.95, "below_conduction_band_eV": 3.06}, {"charges": "+1/0", "above_valence_band_eV": null, "below_conduction_band_eV": null}, {"charges": "0/-1", "above_valence_band_eV": null, "below_conduction_band_eV": null}, {"charges": "-1/-3", "above_valence_band_eV": null, "below_conduction_band_eV": null}, {"charges": "-3/-4", "above_valence_band_eV": 3.08, "below_conduction_band_eV": 1.93, "kind": "hole localised at the defect"}], "formation_energy_with_fermi_level_at_valence_band_top_eV": {"+4": 0.58, "+3": 1.32, "+2": 2.28, "+1": 4.23, "0": null, "-1": 8.54, "-2": 11.46, "-3": 14.07, "-4": 17.15}, "formation_energy_with_fermi_level_in_mid_gap_eV": null, "growth_for_these_energies": {"chemical_potentials_from_elements_at_0_K_eV": {"Si": -2.6}, "in_equilibrium_with": ["the phases into which the crystal would decompose, in its place", "solid CaSiN₂ from our own calculations", "solid CaGeN₂ from our own calculations", "solid CaGe₂ from the Materials Project", "solid Ca₂GeN₂ from the Materials Project"]}, "unpaired_electrons": {"+4": 0, "+3": 1, "+2": 0, "+1": 1, "0": 0, "-1": 1, "-3": 1, "-4": 0}}, "structure": {"cell": {"a": 5.327, "c": 7.068}, "sites": [["Ca", "2a", 0, 0, 0], ["Ca", "2c", 0, 0.5, 0.25], ["Ge", "2b", 0, 0, 0.5], ["Si", "2d", 0, 0.5, 0.75], ["N", "8g", 0.1591, 0.2599, 0.6295]], "relaxed_in": "r²SCAN", "starting_structure": "a calculated one from the Open Quantum Materials Database"}, "ground_state": {"method": "r²SCAN", "program": "our DFT code", "energy_above_hull_meV_per_atom": 16, "magnetic_order": "none"}, "notes_on_the_results": {"notes": ["Aligned by the mean electrostatic potential, HSE06's valence-band top lies 0.56 eV below r²SCAN's, and its conduction-band bottom 0.11 eV above r²SCAN's, whose gap is 4.34 eV with the supercell's settings. Unless it is said below, a deep level stays put while those edges move, so its depth changes by that edge's shift.", "The level (−1/−3) isn't settled, since if the localised hole comes out too deep, it comes out too near the valence band. The crossing (−1/−4) doesn't depend on that, and lies 2.87 eV above the valence-band top. At the level (−3/−4) the hole is localised on a single N (one with 3 Ca and 1 Ge neighbours). Its energy is taken from the orbital that it empties, in the distorted cell with that orbital filled, since r²SCAN would spread it out, and moves with the valence-band top from r²SCAN to HSE06.", "At a charge of −4, its 4 nearest N (at first 1.76 Å away) move about 0.4 Å outwards. At a charge of −1, with one unpaired electron and 59% of the atoms' spin on one N, one N atom nearby moves 2.1 Å, into the empty site, and then has 2 N at 1.40 Å. At a charge of +1, with one unpaired electron and 54% of the atoms' spin on one N, one N atom nearby moves 2.2 Å, into the empty site, and then has 3 N at 1.39 to 1.45 Å. At a charge of +2, one N atom nearby moves 2.2 Å, into the empty site, and then has 3 N at 1.33 to 1.39 Å. At a charge of +3, with one unpaired electron and 68% of the atoms' spin on one Ge and two N, one N atom nearby moves 2.2 Å, into the empty site, and then has 3 N at 1.34 to 1.40 Å. At a charge of −3 the defect has the localised hole. 52% of its orbital is on one N, with 26% in all on three more N nearby. The first N's bond to Ge, of 1.78 Å, lengthens by 0.04 Å, and its 3 bonds to Ca, of 2.24 to 2.36 Å, lengthen by between 0.07 and 0.15 Å.", "By these energies the crystal can't form from N₂ at 1000 K and 1 bar (−1.03 eV for N), so, of the growths that its competing phases allow, the one that needs the least of that gas is taken, whether or not it is the best. These energies put the crystal 15 meV per atom above its competing phases of other formulas, which is within the functional's error, so it is taken as level with them, which narrows the chemical potentials' range or fixes them.", "The following capture's numbers are only for information, and aren't settled, since the energy of one of its two charges isn't. At a charge of +1 the defect can capture an electron from the conduction-band bottom, which frees 2.71 eV. The atoms then move, by 5.6 amu^½ Å in mass-weighted distance, and give 1.27 eV to phonons, so the emission peaks at 1.44 eV. Of that relaxation, 0.28 eV is the correction for the cell's size, mostly for the ions' polarisation beyond it. The motion and its forces are only those within the cell. By the forces that set off that motion, the phonons' mean energy is 48 meV, and so the Huang–Rhys factor is 27. That makes the band 0.58 eV wide at half its height in the cold, and 0.68 eV at 300 K. The two states' parabolas cross 0.41 eV up, which is the classical barrier to capture without light. Any error in HSE06's gap passes into these energies. This capture is at the level (+1/0), 2.30 eV above the valence-band top and 2.71 eV below the conduction-band bottom. That isn't among the levels above, since the state at a charge of 0 misses being stable by 0.14 eV where it comes nearest. In that state, one N atom nearby moves 1.9 Å, into the empty site, and then has 3 N at 1.44 to 1.70 Å.", "At a charge of +2 at least one starting structure didn't settle, or rearranged the whole cell, and is left out. At a charge of −2 or above, the vacancy's holes can bond the anions around it in many ways. So further starting structures brought those anions together, or moved one towards the empty site. The most promising new structures, if any, were also relaxed in r²SCAN, and count where it finds them clearly lower. A still lower one isn't ruled out.", "The closed shell at a charge of 0 came out unstable beside a stable open one, from whose structure it wasn't started. So a lower form or spin of it may have been missed, and its energy and levels aren't settled. That charge may be the lowest in mid-gap, so the energy there isn't settled. With the Fermi level at the conduction-band bottom, Ge on Si's site and a distant vacancy of Ge together cost 3.3 eV less, so there this vacancy may turn into such a pair. By this method a hole also traps itself in the perfect crystal, by perhaps 0.23 eV, so no more than the rest of its depth binds it to the defect.", "These numbers aren't settled, and are only for information. The charges that came out stable are +4, +3, +2, +1, −1, −3 and −4. With the Fermi level at the valence-band top, the formation energy came out at 6.53 eV at a charge of 0. Counted from the valence-band top, the runs put the level (+1/−1) at 2.16 eV and the level (−1/−3) at 2.76 eV. In mid-gap the formation energy came out at 6.04 eV.", "With the Fermi level less than 0.72 eV below the conduction-band bottom its energy is below zero, so it would form until it had pushed the Fermi level back.", "The size correction reaches 3.7 eV, so the energy at a charge of +4 and −4 is less sure. The charge +3 is stable by only 0.11 eV, which is within this method's error, so it may not be stable at all. Its structure at a charge of +4 isn't described here, and may differ by bonds that are broken or made. At a charge of +1, +2 and +3 it has in effect become N on Si's site beside a vacancy of N. No barrier to that change was calculated, so a plain vacancy may persist, with other levels. Only the nearest neighbours are listed, so longer bonds may be left out. HSE06 often makes so wide a gap too narrow, by a few tenths of an eV or, in the widest, by over 2 eV, so levels may lie further from one edge or both than is given, and one just inside the true gap may be missed. The edges' error also passes into the formation energies of charged states, and of those with a shallow or localised carrier.", "The remaining notes are on the crystal's structure and ground state.", "The crystal lies 16 meV per atom above another structure of this formula, one from our own calculations in space group Pc."]}, "run_times": {"this_property": ["Our DFT code, r²SCAN single point (8 atoms, 108 k-points): 5 s on 4 vCPUs (AMD EPYC).", "Our DFT code, HSE06 single point with band energies (8 atoms, 4×4×4 k-mesh, bands at 2 k-points): 15 s on 16 vCPUs (AMD EPYC).", "Our DFT code, r²SCAN single point with band energies (8 atoms, 6×6×6 k-mesh, bands at 4 k-points): 7 s on 4 vCPUs (AMD EPYC).", "Our DFT code, r²SCAN DFPT Γ-point phonons, permittivity and Born charges with their ground state (8 atoms, 108 k-points, further k-points of its own for the field's response): 13 s on 16 vCPUs (AMD EPYC).", "pydefect, finite-size charge corrections, 68 runs: 2 to 4 s each on 4 vCPUs, summing to 2.6 min.", "Its runs, timed or not, include those on the perfect crystal, and any on an element, but not those behind its hull of competing phases."]}}